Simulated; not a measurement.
{"formula": "Mg4Sn", "space_group": "Imma", "property": "Bader charges", "method": {"name": "r²SCAN, with Bader's analysis of the density", "program": "our DFT code", "known_error": "In our tests on over 100 crystals, our DFT code's and VASP's mean charges of an element differed by 0.01 e in the median, and by about 0.3 e at most, in perchlorates, where our DFT code's match a calculation with all the electrons."}, "notes": ["Sites are numbered by element in the order of the structure's list, and are given only where an element's atoms differ by 0.05 e or more.", "A Bader charge is not an oxidation state: in a salt it's usually smaller, and in an alloy it also counts how the atoms share the space.", "Our own script averages the atoms' charges, and gives any maximum of the density on a bond between two like atoms of a non-metal or metalloid to those atoms.", "Electrons between the atoms, as in an electride, count as an atom's unless the density has a maximum there.", "The values leave out spin–orbit coupling."], "structure": {"cell": {"a": 4.756, "b": 6.149, "c": 15.42}, "sites": [["Mg", "4a", 0, 0, 0], ["Mg", "4e", 0, 0.25, 0.3981], ["Mg", "8h", 0, 0.0075, 0.1953], ["Sn", "4e", 0, 0.25, 0.6122]], "relaxed_in": "r²SCAN", "starting_structure": "a calculated one from the Alexandria database"}, "values": {"mean_charges_e": {"Mg": 0.75, "Sn": -3.01}, "charges_of_unlike_sites_e": {"Mg1": 0.54, "Mg2": 1.2, "Mg3": 0.63}, "mean_basin_volumes_Å3": {"Mg": 14.7, "Sn": 53.8}}, "ground_state": {"method": "r²SCAN", "program": "our DFT code", "energy_above_hull_meV_per_atom": 132, "magnetic_order": "none"}, "run_times": {"this_property": ["Our DFT code, r²SCAN single point with Bader charges (10 atoms, 384 k-points): 51 s on 4 vCPUs (Intel Xeon)."]}}